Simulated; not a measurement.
{"material": "amorphous SiO₂/largely crystalline HfO₂ with an oxide layer of 75% Ti and 25% W", "family": "dipole layers between amorphous silica and largely crystalline hafnia", "design": {"dopant": "W", "codopant": "Ti", "share": 75}, "added_cations_1e14_per_cm2": {"Ti": 5.44, "W": 1.81}, "method": "Learned potentials made this structure. NEP89 quenched the two films, and PET-MAD relaxed them, and then, with every mass set to 25 u, melted the middle of the stack at 5000 K, held it at 3200 K for 4.5 ps, cooled it to 1400 K in 9 ps and then to 100 K, and relaxed it. r²SCAN at 500 eV (PAW, Γ point, dipole correction) then relaxed it for up to 12 steps, towards 0.12 eV/Å. Atoms tagged 0 stayed where the potentials put them, and those tagged 2 moved as one body. The undoped stacks' and crystalline oxides' values were calculated beforehand in the DFT code, with the same PAW files. A threshold shift is the vacuum step of a blank, which is the same stack with a layer of HfO₂, less this stack's.", "check_against_measurements": "This method missed its check: for six elements, differences between mean shifts were 0.32 V off, where 0.25 was allowed and predicting no change gives 0.44. That supports a large change's direction, and not its size. The other quantities are unchecked. Measured with Ti alone, in other stacks: about +0.25 V for 1 nm of its oxide (Maeng et al., Applied Physics Letters 96, 082905, 2010). No measured shift was compared for W.", "limits": "There is no silicon channel, gate metal or fixed charge, and the layer was put at the interface by hand. The potentials have no explicit long-range electrostatics. PET-MAD's energies favour large dipoles more than r²SCAN's do, so it probably exaggerates differences between layers. The slab's free faces can set its gap. The melt's height is fixed by an assumed volume for each oxide, which the added thickness mostly repeats.", "note": "This is one small glass. Its step scatters from glass to glass by 0.6 to 1.2 V, depending on the layer, so only the mean of many is a prediction. A state's shares are as the DFT code divides it among the atoms, and another division would give other shares.", "zero_of_the_shifts": "The blank only adds HfO₂ to HfO₂, which should shift nothing, yet its vacuum step lies 0.26 ± 0.05 V from that of the stack with no layer, for an unknown cause. So the zero of these shifts is unsure by about that much, and those from the blank were mostly more negative than the measured ones. This layer's mean shift is negative from the blank and positive from the stack with no layer, so the calculation doesn't show which way it moves a threshold.", "threshold_shift_of_all_cells_V": {"mean": -0.244, "standard_error": 0.078, "cells": 125, "mean_from_the_stack_with_no_layer": 0.011}, "r2SCAN": {"vacuum_step_hafnia_less_silica_eV": -1.438, "slab_gap_eV": 2.61, "highest_filled_state_shares": {"O": 0.94, "Si": 0.0, "Hf": 0.05, "Ti": 0.0, "W": 0.0}, "lowest_empty_state_shares": {"O": 0.33, "Si": 0.01, "Hf": 0.03, "Ti": 0.21, "W": 0.43}, "threshold_shift_V": -0.419, "largest_force_left_eV_per_angstrom": 0.685, "dopants": {"Ti": {"effective_coordination_number": 4.12, "oxygen_bond_angstrom": 1.848, "share_of_its_oxygens_on_Si": 0.3, "share_of_its_oxygens_on_Hf": 0.57}, "W": {"effective_coordination_number": 5.07, "oxygen_bond_angstrom": 1.874, "share_of_its_oxygens_on_Si": 0.27, "share_of_its_oxygens_on_Hf": 0.73}}, "Si_O_Si_bridges": 42, "oxygens_on_one_Si": 12, "O_O_bonds": 0}, "structure_from_the_learned_potentials": {"cell_angstrom": [10.5, 10.5, 30.0], "elements": "O O Si O Si O O O O O Si Si O O O O O O O Si O O Si O O O O O Si O O O O Si O Si O Si O O Si O O O Si O O O Si O Si Si Si Si Si O O O O O O O O O Si Si Si Si O Si O Si Hf O O O Hf Hf O O O O O O Hf Hf O O O O O O O O O O O O O O O Hf Hf O O Hf Hf O O Hf Hf O O O Hf O O Hf Hf Hf O Hf O O O O O Hf O O Hf Hf O Hf O O O O Hf Hf O O Hf Hf O O O O Ti W O Ti Ti O Ti O O W O O Ti O O Ti O O O O O O", "tags": "00010011011110000011101100110101000001010110010010111111110011111000000011221221212122212111122122222211211112222122112211212112221121111212111211111111111111111111111111", "positions_angstrom": [[3.497, 2.172, 6.591], [4.709, 10.22, 8.918], [0.591, 2.062, 8.953], [7.498, 2.638, 9.739], [2.102, 1.363, 6.601], [1.678, 7.81, 5.493], [0.682, 2.512, 10.499], [6.149, 5.012, 18.673], [9.574, 1.588, 8.609], [8.761, 0.646, 10.832], [6.732, 4.015, 10.106], [9.942, 3.651, 13.462], [5.351, 3.696, 10.906], [1.025, 2.388, 5.935], [9.637, 4.157, 6.684], [4.038, 8.484, 6.145], [7.383, 0.137, 8.56], [5.687, 0.768, 6.751], [3.11, 0.906, 10.771], [4.319, 4.753, 11.55], [0.263, 5.639, 10.174], [10.448, 8.305, 9.226], [4.5, 1.004, 9.92], [9.973, 3.494, 15.101], [1.365, 6.654, 7.873], [8.922, 6.267, 8.304], [8.898, 7.03, 11.062], [2.371, 7.779, 10.13], [2.509, 8.99, 6.251], [8.463, 5.742, 16.392], [2.26, 10.498, 5.726], [2.874, 4.251, 11.051], [4.19, 7.248, 8.522], [8.236, 1.189, 9.428], [9.948, 6.637, 5.958], [6.011, 10.142, 7.892], [7.526, 5.428, 6.264], [3.968, 7.484, 10.098], [5.747, 3.474, 6.666], [5.962, 6.011, 15.128], [4.978, 2.168, 7.205], [7.216, 9.201, 11.771], [9.568, 2.226, 12.8], [4.911, 2.234, 8.848], [9.001, 5.64, 6.812], [7.398, 5.036, 11.187], [5.216, 6.1, 6.626], [1.629, 1.094, 8.149], [2.258, 0.316, 12.09], [0.963, 3.523, 8.312], [4.433, 5.853, 14.474], [9.724, 6.814, 9.658], [3.782, 8.929, 13.762], [5.712, 9.65, 11.618], [8.231, 6.02, 12.171], [3.895, 7.326, 14.034], [4.518, 4.925, 13.142], [2.358, 1.166, 13.458], [6.573, 4.87, 8.718], [2.074, 9.091, 7.804], [3.594, 5.082, 15.612], [5.626, 0.683, 11.061], [0.723, 0.248, 11.612], [5.217, 9.521, 13.19], [9.752, 0.742, 12.103], [6.244, 4.941, 7.111], [4.938, 7.596, 7.153], [1.471, 7.997, 8.799], [6.199, 8.6, 7.426], [1.042, 6.544, 6.274], [1.518, 5.007, 5.991], [0.704, 3.779, 6.71], [0.007, 9.223, 16.666], [4.387, 2.717, 20.39], [6.346, 6.515, 22.692], [9.846, 3.992, 22.502], [6.175, 3.816, 20.381], [8.095, 5.4, 22.984], [8.091, 9.279, 24.438], [4.421, 7.979, 20.39], [6.346, 3.99, 22.5], [9.602, 1.995, 19.904], [2.845, 6.514, 22.694], [1.197, 0.108, 20.75], [4.595, 5.4, 22.984], [1.094, 0.152, 22.97], [8.098, 6.84, 24.504], [7.887, 10.277, 20.842], [9.844, 1.271, 22.684], [4.573, 7.975, 17.664], [9.944, 5.929, 19.16], [7.928, 1.412, 17.102], [1.68, 7.999, 19.76], [4.593, 9.28, 24.442], [4.595, 6.839, 24.507], [6.702, 2.112, 19.482], [6.342, 9.243, 22.488], [4.593, 4.026, 24.453], [9.845, 6.517, 22.682], [4.593, 1.584, 24.499], [9.846, 9.246, 22.486], [6.346, 7.989, 24.074], [4.734, 6.518, 19.093], [0.517, 10.16, 15.0], [2.845, 9.24, 22.488], [7.965, 5.988, 18.546], [9.981, 3.979, 20.243], [1.4, 2.967, 19.459], [6.471, 9.933, 18.708], [1.094, 5.4, 22.983], [9.846, 7.988, 24.069], [1.096, 4.026, 24.455], [1.094, 1.583, 24.501], [2.871, 5.608, 18.86], [2.845, 7.989, 24.075], [2.844, 1.267, 22.682], [6.355, 8.587, 15.344], [4.839, 1.27, 18.88], [9.845, 2.733, 24.082], [6.345, 2.733, 24.08], [0.832, 4.145, 12.785], [8.246, 0.74, 19.146], [8.094, 4.026, 24.456], [7.423, 3.238, 15.657], [2.843, 3.99, 22.499], [4.299, 2.88, 17.8], [4.633, 5.233, 20.816], [4.593, 0.151, 22.968], [1.09, 6.839, 24.504], [6.344, 1.267, 22.686], [7.631, 9.372, 13.697], [0.947, 1.0, 18.859], [8.094, 1.584, 24.502], [2.863, 9.478, 20.416], [9.729, 10.101, 18.35], [4.755, 10.461, 20.797], [1.119, 5.084, 20.884], [1.094, 9.279, 24.441], [2.841, 4.05, 20.318], [8.095, 0.154, 22.969], [3.014, 0.488, 19.036], [6.871, 7.204, 19.791], [6.287, 8.979, 20.499], [2.845, 2.733, 24.078], [1.519, 10.356, 17.234], [9.282, 10.163, 13.175], [8.807, 3.955, 18.163], [2.232, 2.229, 15.972], [2.065, 0.526, 15.224], [7.537, 6.958, 15.477], [3.386, 9.69, 15.122], [1.112, 4.224, 10.996], [6.372, 1.646, 15.693], [8.075, 4.742, 20.632], [1.17, 6.647, 18.797], [10.372, 2.029, 17.286], [4.885, 2.502, 15.073], [8.984, 2.971, 16.633], [7.038, 0.632, 14.454], [4.492, 6.201, 10.886], [3.672, 3.266, 16.129], [0.748, 7.455, 17.251], [2.766, 9.304, 12.534], [5.78, 9.105, 17.042], [8.858, 8.308, 15.292], [7.225, 7.555, 17.324], [7.664, 7.013, 13.403], [4.822, 8.64, 10.772], [8.988, 4.926, 13.112], [5.307, 0.443, 16.881]]}, "structure_after_r2SCAN": {"cell_angstrom": [10.5, 10.5, 30.0], "elements": "O O Si O Si O O O O O Si Si O O O O O O O Si O O Si O O O O O Si O O O O Si O Si O Si O O Si O O O Si O O O Si O Si Si Si Si Si O O O O O O O O O Si Si Si Si O Si O Si Hf O O O Hf Hf O O O O O O Hf Hf O O O O O O O O O O O O O O O Hf Hf O O Hf Hf O O Hf Hf O O O Hf O O Hf Hf Hf O Hf O O O O O Hf O O Hf Hf O Hf O O O O Hf Hf O O Hf Hf O O O O Ti W O Ti Ti O Ti O O W O O Ti O O Ti O O O O O O", "tags": "00010011011110000011101100110101000001010110010010111111110011111000000011221221212122212111122122222211211112222122112211212112221121111212111211111111111111111111111111", "positions_angstrom": [[3.497, 2.172, 6.591], [4.709, 10.22, 8.918], [0.591, 2.062, 8.953], [7.487, 2.623, 9.694], [2.102, 1.363, 6.601], [1.678, 7.81, 5.493], [0.685, 2.48, 10.493], [6.234, 4.801, 18.262], [9.574, 1.588, 8.609], [8.805, 0.732, 10.862], [6.76, 4.002, 10.088], [10.147, 3.809, 13.338], [5.399, 3.681, 10.911], [1.025, 2.388, 5.935], [9.637, 4.157, 6.684], [4.038, 8.484, 6.145], [7.383, 0.137, 8.56], [5.687, 0.768, 6.751], [3.101, 0.906, 10.752], [4.255, 4.685, 11.424], [0.257, 5.675, 10.125], [10.448, 8.305, 9.226], [4.497, 0.999, 9.912], [10.306, 3.702, 14.975], [1.365, 6.654, 7.873], [8.922, 6.267, 8.304], [8.863, 7.068, 10.996], [2.391, 7.807, 10.129], [2.509, 8.99, 6.251], [8.498, 5.639, 16.08], [2.26, 10.498, 5.726], [2.926, 4.188, 10.686], [4.19, 7.248, 8.522], [8.236, 1.189, 9.428], [9.948, 6.637, 5.958], [6.011, 10.142, 7.892], [7.526, 5.428, 6.264], [3.98, 7.464, 10.086], [5.747, 3.474, 6.666], [5.862, 5.828, 14.867], [4.978, 2.168, 7.205], [7.356, 9.262, 11.669], [9.686, 2.362, 12.78], [4.911, 2.234, 8.848], [9.001, 5.64, 6.812], [7.494, 4.965, 11.159], [5.216, 6.1, 6.626], [1.629, 1.094, 8.149], [2.308, 0.304, 12.097], [0.963, 3.523, 8.312], [4.297, 5.707, 14.314], [9.714, 6.837, 9.629], [3.879, 8.787, 13.619], [5.819, 9.589, 11.49], [8.258, 6.034, 12.098], [3.832, 7.201, 13.873], [4.248, 4.747, 13.022], [2.562, 1.104, 13.474], [6.573, 4.87, 8.718], [2.074, 9.091, 7.804], [3.422, 5.067, 15.503], [5.62, 0.648, 11.052], [0.734, 0.262, 11.757], [5.321, 9.268, 13.022], [9.762, 0.841, 12.164], [6.244, 4.941, 7.111], [4.938, 7.596, 7.153], [1.471, 7.997, 8.799], [6.199, 8.6, 7.426], [1.042, 6.544, 6.274], [1.518, 5.007, 5.991], [0.704, 3.779, 6.71], [0.052, 8.957, 16.247], [4.506, 2.489, 20.296], [6.415, 6.302, 22.236], [9.915, 3.778, 22.047], [6.24, 3.648, 19.975], [8.164, 5.186, 22.529], [8.16, 9.065, 23.982], [4.526, 7.768, 19.96], [6.415, 3.777, 22.045], [9.645, 1.752, 19.393], [2.914, 6.301, 22.238], [1.224, -0.14, 20.32], [4.664, 5.187, 22.528], [1.163, -0.061, 22.514], [8.168, 6.626, 24.049], [7.933, 10.097, 20.361], [9.914, 1.058, 22.228], [4.292, 8.042, 17.381], [10.038, 5.686, 18.774], [7.842, 1.425, 16.744], [1.689, 7.779, 19.394], [4.662, 9.066, 23.986], [4.664, 6.626, 24.052], [6.73, 1.948, 19.086], [6.411, 9.029, 22.033], [4.662, 3.812, 23.998], [9.914, 6.304, 22.227], [4.662, 1.37, 24.043], [9.914, 9.032, 22.031], [6.415, 7.776, 23.619], [4.837, 6.395, 18.573], [0.841, 9.844, 14.667], [2.914, 9.027, 22.032], [8.025, 5.759, 18.263], [10.106, 3.758, 19.829], [1.404, 2.766, 19.012], [6.365, 9.783, 18.21], [1.163, 5.186, 22.527], [9.914, 7.774, 23.614], [1.165, 3.813, 23.999], [1.164, 1.37, 24.045], [2.971, 5.505, 18.398], [2.914, 7.775, 23.62], [2.913, 1.053, 22.227], [6.31, 8.537, 15.219], [4.826, 1.152, 18.718], [9.914, 2.52, 23.627], [6.414, 2.519, 23.625], [1.016, 4.24, 12.588], [8.235, 0.541, 18.642], [8.163, 3.812, 24.001], [7.772, 3.031, 14.949], [2.912, 3.777, 22.044], [4.006, 3.01, 17.942], [4.695, 5.067, 20.312], [4.662, -0.063, 22.513], [1.159, 6.625, 24.049], [6.414, 1.054, 22.231], [7.628, 9.334, 13.629], [0.944, 0.799, 18.508], [8.164, 1.37, 24.047], [2.919, 9.226, 19.964], [9.666, 9.857, 17.848], [4.8, 10.256, 20.374], [1.257, 4.86, 20.408], [1.162, 9.065, 23.985], [2.986, 3.826, 19.768], [8.164, -0.06, 22.514], [3.019, 0.328, 18.694], [7.069, 7.022, 19.52], [6.38, 8.796, 20.026], [2.914, 2.519, 23.623], [1.563, 10.096, 16.948], [9.208, 10.381, 13.328], [8.932, 3.75, 17.756], [2.333, 2.046, 15.942], [2.229, 0.324, 15.176], [7.383, 6.813, 15.337], [3.712, 9.537, 15.066], [1.165, 4.233, 10.789], [6.417, 1.714, 15.426], [8.15, 4.535, 20.193], [1.243, 6.418, 18.412], [10.349, 1.64, 16.667], [4.995, 2.858, 15.154], [9.135, 2.845, 16.209], [6.722, 0.535, 14.214], [4.451, 6.183, 10.912], [3.592, 3.289, 16.133], [0.797, 7.23, 16.865], [2.851, 9.283, 12.47], [5.26, 9.28, 16.552], [8.759, 8.207, 15.208], [6.779, 7.064, 17.098], [7.568, 6.989, 13.267], [4.991, 8.558, 10.625], [9.173, 5.067, 13.016], [5.114, 0.704, 16.661]]}, "run_times": ["melt and quench of 2 cells with the learned potential PET-MAD, 64 runs (170 atoms): 3,708 to 6,446 s each on 4 vCPUs (AMD EPYC).", "r²SCAN relaxation, 128 runs (170 atoms): 111 to 1,023 s each on 16 vCPUs (AMD EPYC, Intel Xeon).", "HSE06 single point, 4 runs (170 atoms): 633 to 946 s each on 16 vCPUs (AMD EPYC, Intel Xeon)."]}